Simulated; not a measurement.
{"formula": "ScB12", "space_group": "Fm-3m", "property": "phonon-limited electrical resistivity", "method": {"name": "An attempt at harmonic phonons and their coupling to the electrons by linear response in r²SCAN, without spin–orbit coupling", "program": "dft", "known_error": "In our tests, several metals that have been made had an imaginary phonon in PBEsol, and of the 48 that didn't, three had one in r²SCAN."}, "values": {"resistivity_300K_microohm_cm": null}, "structure": {"cell": {"a": 7.4}, "sites": [["Sc", "4a", 0, 0, 0], ["B", "48i", 0.5, 0.1693, 0.1693]], "relaxed_in": "r²SCAN", "starting_structure": "a measured one from the Crystallography Open Database"}, "ground_state": {"method": "r²SCAN", "program": "dft", "energy_above_hull_meV_per_atom": 0, "magnetic_order": "none"}, "notes_on_the_results": {"notes": ["No value is given. In r²SCAN it has an imaginary harmonic phonon, of 7.7i meV at Γ. The crystal may distort, or be held by its atoms' own motion, or the functional may be wrong. Over the three modes of that frequency, B has 100% of the atoms' mean square displacement. Of the mean square motion between B and its nearest neighbours (B), 3% is along the bonds and the rest across them. The run stops at the first phonon past about 2.5i meV, so any that it hadn't reached may be more strongly imaginary."]}, "run_times": {"this_property": ["r²SCAN single point, 2 runs (13 atoms): 5 s (5×5×5 k-mesh) and 6 s (1,024 k-points) on 4 vCPUs (AMD EPYC).", "r²SCAN relaxation (13 atoms, 7×7×7 k-mesh, 2 steps): 6 s on 4 vCPUs (AMD EPYC).", "r²SCAN DFPT electron–phonon coupling with its ground state, Boltzmann resistivity and Eliashberg equations, stopped early after an imaginary phonon (13 atoms, 432 k-points, 16-point q-mesh): 58 s on 16 vCPUs (AMD EPYC).", "Together these used 17 vCPU-minutes."]}}